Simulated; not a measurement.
{"formula": "SrAlGe", "space_group": "P-6m2", "property": "surface energy and work function", "of": {"face": "(1 0 -1 1)", "terminations": ["Al, with Sr at 0.49 Å beneath it as cut", "Ge, with Sr at 0.49 Å beneath it as cut"]}, "method": {"name": "r²SCAN on a slab", "program": "dft", "known_error": "In our r²SCAN tests, work functions were 0.2 eV too low on average and up to 0.7 (37 faces of 16 crystals), and five elements' mean surface energies within 21% of measurement; compounds' are untested."}, "notes": ["The surface stress is rough: in our test on one face of a metal, it went from 0.8 to 1.9 N/m with the mesh and the thickness.", "The cut breaks 11.5 Sr–Al (3.44 Å), 11.5 Sr–Ge (3.44 Å) and 3.8 Al–Ge (2.48 Å) bonds per nm², for the two new faces together.", "The slab's two sides differ, so its energy and stress are their means, and any pair of numbers is in the order of the terminations.", "The slab is bare and stoichiometric. A learned potential (PET-OMat) chose its cut and starting positions, from which r²SCAN relaxed it, with its middle held. A reconstruction may have been missed, and no other thickness was tried."], "structure": {"cell": {"a": 4.298, "c": 4.772}, "sites": [["Sr", "1a", 0, 0, 0], ["Al", "1d", "1/3", "2/3", 0.5], ["Ge", "1f", "2/3", "1/3", 0.5]], "relaxed_in": "r²SCAN", "starting_structure": "a calculated one from the Materials Project", "slab": {"atoms": 15, "thickness_A": 14.7, "surface_cell": {"a": 4.3, "b": 6.42, "gamma": 70.4}}}, "values": {"mean_surface_energy_J_per_m2": 0.65, "work_function_eV": [3.49, 3.57], "mean_tensile_surface_stress_averaged_over_directions_N_per_m": 0.7, "outer_atoms_move_out_from_slab_middle_A": [{"Al": -0.06}, {"Ge": -0.1}]}, "ground_state": {"method": "r²SCAN", "program": "dft", "energy_above_hull_meV_per_atom": 0, "magnetic_order": "none"}, "run_times": {"this_property": ["The learned potential PET-OMat, first guess at the structure, which DFT may not use (3 atoms): 8 s on 4 vCPUs (Intel Xeon).", "The learned potential PET-OMat, screening and relaxations of candidate slabs, 3 runs (at most 112 atoms): from 24 s (1 face) to 76 s (12 faces) on 16 vCPUs (Intel Xeon), summing to 2.2 min.", "r²SCAN relaxation in a fixed cell, 4 runs (cell with vacuum): from 8 s (9 atoms, 81 k-points, 4 steps) to 33 s (24 atoms, 36 k-points, 5 steps) on 16 vCPUs (AMD EPYC), summing to 97 s.", "r²SCAN single point, 3 runs (cell with vacuum): from 24 s (15 atoms, 169 k-points) to 35 s (24 atoms, 78 k-points) on 16 vCPUs (AMD EPYC), summing to 88 s.", "r²SCAN single point, 4 runs: from 12 s (3 atoms, 2,366 k-points) to 74 s (3 atoms, 3,887 k-points) on 4 vCPUs (AMD EPYC), summing to 2.3 min.", "Together these used 94 vCPU-minutes.", "These runs were for 4 cuts of its faces together."]}}